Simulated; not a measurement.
{"material": "AlP₀.₆₂₅Sb₀.₃₇₅/Ge on Ge(110)", "family": "junctions between semiconductors of different families", "design": {"substrate": "Ge", "face": "110", "first": "AlP0.625Sb0.375", "second": "Ge"}, "junction": "AlP₀.₆₂₅Sb₀.₃₇₅/Ge on Ge(110)", "substrate": "Ge", "face": "110", "method": "VASP. Each layer is strained to the substrate's lattice and relaxed in r²SCAN+rVV10. Its band edges are HSE06's, plus the shift that spin–orbit coupling gives the valence edge in r²SCAN. A superlattice of the two, relaxed in r²SCAN, lines them up. An alloy's conduction edge is the centre of its lowest unfolded valley. Its valence edge comes from the centre of its cell's three top levels, split again by the standard three-band formula, with its parents' calculated splitting under this strain and the cell's own strength of spin–orbit coupling.", "check_against_measurements": {"summary": "Against 14 measured junctions between families, the barrier for holes missed by 0.38 eV on average and by up to 0.75. Ten have germanium or its tin alloy as one side, six of them from one laboratory, and all ten steps came out too large in size. Only two join a III–V to a II–VI, and both came out about 0.2 eV too small. The other two, with silicon and copper chloride, came out 0.6 eV too small, and silicon-rich layers were left out of these rules after that was seen. Ten were measured on (001), where the offset depends on the interface's make-up, and all were calculated on (110). Barriers for electrons missed by 0.34 on average, their changes were no better than predicting none, and the gaps weren't scored.", "properties": {"barrier for holes": {"bar": "missed, with values 0.38 eV off on average against a bar of 0.34, though its error in a change is 0.17 where predicting no change has 0.49", "least_change_taken_as_resolved": "0.65 eV"}}, "failed": {"barrier for electrons": "an error in a change of 0.34 eV, against a bar of 0.17 and 0.33 for predicting no change"}}, "limits": "The atoms are at rest and the interfaces abrupt. Each layer is taken as coherent and uniform, whether or not it could be grown so. This method's gaps are mostly too small, by up to about 0.3 eV in cubic III–V compounds, 0.5 in cubic II–VI ones and 0.9 in ZnO, so it can close a narrow gap that is really open. Real interfaces between families mix and dope each other, which is left out. Against the centre of the top levels in cells of 256 atoms, in r²SCAN without spin–orbit coupling, an alloy's valence edge was mostly within 0.04 eV, but up to 0.12 too low in alloys of very unlike anions, whose highest, partly localised level lay up to 0.18 above it. The small cell also mixes the valleys, so the conduction edge can lie 0.3 eV above the cell's lowest level, and is then uncertain by about 0.1.", "definition": "A barrier is the step in energy that a carrier meets in passing from the first layer into the second, as the mean of the superlattice's two interfaces. For electrons it is the second layer's conduction edge less the first's, and for holes the first layer's valence edge less the second's.", "barriers_eV": {"HSE06": {"electrons": 0.234, "holes": -0.774}, "HSE06 with spin–orbit coupling": {"electrons": 0.234, "holes": -0.769}}, "alignment_as_calculated": "of type II, with electrons in the first layer and holes in the second, whose edges lie 0.48 eV apart (within the method's error of touching), though its smaller barrier is near enough to zero for the method's error to change the type", "first_layer": {"material": "AlP0.625Sb0.375", "cell": "one special quasirandom structure of 32 atoms", "unstrained_a_by_Vegards_law_A": 5.726, "mean_strain_in_plane_percent": -1.33, "strain_along_growth_axis_percent": 0.64, "mean_tensile_stress_in_plane_GPa": -1.9, "mean_bond_lengths_A": {"Al–P": 2.389, "Al–Sb": 2.601}, "band_gap_eV": {"HSE06": 1.353, "HSE06 with spin–orbit coupling": 1.252}, "HSE06_valleys_above_conduction_edge_eV": {"X": [0.17, 0.17, 0.0], "Δ": [0.28, 0.28, 0.13], "L": [1.14, 1.14, 0.94, 0.93], "Γ": [1.45]}, "splitting_of_top_two_valence_bands_from_its_parents_under_this_strain_eV": 0.103, "small_cells_own_highest_level_above_the_valence_edge_eV": 0.075, "structure_before_relaxing": {"cell_A": [[7.99, 0.0, 0.0], [0.0, 11.3, 0.0], [0.0, 0.0, 8.163]], "symbols": ["Al", "P", "Al", "P", "Al", "P", "Al", "P", "Al", "P", "Al", "P", "Al", "P", "Al", "Sb", "Al", "P", "Al", "P", "Al", "P", "Al", "Sb", "Al", "Sb", "Al", "Sb", "Al", "Sb", "Al", "Sb"], "positions_A": [[0.0, 0.0, 1.02], [0.0, 1.412, 3.061], [1.998, 2.825, 3.061], [1.998, 4.238, 1.02], [0.0, 0.0, 5.102], [0.0, 1.412, 7.143], [1.998, 2.825, 7.143], [1.998, 4.238, 5.102], [0.0, 5.65, 1.02], [0.0, 7.062, 3.061], [1.998, 8.475, 3.061], [1.998, 9.888, 1.02], [0.0, 5.65, 5.102], [0.0, 7.062, 7.143], [1.998, 8.475, 7.143], [1.998, 9.888, 5.102], [3.995, 0.0, 1.02], [3.995, 1.412, 3.061], [5.993, 2.825, 3.061], [5.993, 4.238, 1.02], [3.995, 0.0, 5.102], [3.995, 1.412, 7.143], [5.993, 2.825, 7.143], [5.993, 4.238, 5.102], [3.995, 5.65, 1.02], [3.995, 7.062, 3.061], [5.993, 8.475, 3.061], [5.993, 9.888, 1.02], [3.995, 5.65, 5.102], [3.995, 7.062, 7.143], [5.993, 8.475, 7.143], [5.993, 9.888, 5.102]]}, "structure_after_relaxing": {"cell_A": [[7.99, 0.0, 0.0], [0.0, 11.3, 0.0], [0.0, 0.0, 8.15]], "symbols": ["Al", "P", "Al", "P", "Al", "P", "Al", "P", "Al", "P", "Al", "P", "Al", "P", "Al", "Sb", "Al", "P", "Al", "P", "Al", "P", "Al", "Sb", "Al", "Sb", "Al", "Sb", "Al", "Sb", "Al", "Sb"], "positions_A": [[0.131, 0.17, 1.019], [0.041, 1.491, 3.005], [1.972, 2.861, 3.04], [1.953, 4.144, 1.019], [0.01, 0.331, 5.094], [0.041, 1.491, 7.182], [1.972, 2.861, 7.147], [1.915, 4.123, 5.094], [0.025, 5.572, 1.019], [0.079, 6.957, 3.007], [1.855, 8.528, 2.886], [1.938, 9.978, 1.019], [0.159, 5.72, 5.094], [0.079, 6.957, 7.18], [1.854, 8.528, 7.302], [1.958, 9.944, 5.094], [3.832, 0.109, 1.019], [3.946, 1.49, 3.005], [6.008, 2.728, 2.901], [6.055, 4.151, 1.019], [3.984, 0.265, 5.094], [3.946, 1.49, 7.182], [6.008, 2.728, 7.286], [6.029, 4.165, 5.094], [4.0, 5.333, 1.019], [3.954, 6.992, 3.002], [6.169, 8.348, 3.055], [6.017, 9.952, 1.019], [3.798, 5.491, 5.094], [3.954, 6.992, 7.185], [6.169, 8.348, 7.132], [6.034, 9.959, 5.094]]}}, "second_layer": {"material": "Ge", "cell": "four atoms", "unstrained_a_by_Vegards_law_A": 5.65, "mean_strain_in_plane_percent": 0.0, "strain_along_growth_axis_percent": -0.0, "mean_tensile_stress_in_plane_GPa": -0.1, "mean_bond_lengths_A": {"Ge–Ge": 2.447}, "band_gap_eV": {"HSE06": 0.812, "HSE06 with spin–orbit coupling": 0.716}, "HSE06_valleys_above_conduction_edge_eV": {"L": [-0.0, -0.0, 0.0, 0.0], "Γ": [0.09], "Δ": [0.24, 0.24, 0.24], "X": [0.44, 0.44, 0.44]}, "r2SCAN_splitting_of_top_two_valence_bands_eV": 0.0, "structure_before_relaxing": {"cell_A": [[3.995, 0.0, 0.0], [0.0, 5.65, 0.0], [0.0, 0.0, 3.995]], "symbols": ["Ge", "Ge", "Ge", "Ge"], "positions_A": [[0.0, 0.0, 0.999], [0.0, 1.412, 2.996], [1.998, 2.825, 2.996], [1.998, 4.238, 0.999]]}, "structure_after_relaxing": {"cell_A": [[3.995, 0.0, 0.0], [0.0, 5.65, 0.0], [0.0, 0.0, 3.995]], "symbols": ["Ge", "Ge", "Ge", "Ge"], "positions_A": [[0.0, 0.0, 0.999], [0.0, 1.412, 2.996], [1.998, 2.825, 2.996], [1.998, 4.238, 0.999]]}}, "superlattice_before_relaxing": {"cell_A": [[7.99, 0.0, 0.0], [0.0, 11.3, 0.0], [0.0, 0.0, 32.281]], "symbols": ["Al", "P", "Al", "P", "Al", "P", "Al", "P", "Al", "P", "Al", "P", "Al", "P", "Al", "Sb", "Al", "P", "Al", "P", "Al", "P", "Al", "Sb", "Al", "Sb", "Al", "Sb", "Al", "Sb", "Al", "Sb", "Al", "P", "Al", "P", "Al", "P", "Al", "P", "Al", "P", "Al", "P", "Al", "P", "Al", "Sb", "Al", "P", "Al", "P", "Al", "P", "Al", "Sb", "Al", "Sb", "Al", "Sb", "Al", "Sb", "Al", "Sb", "Ge", "Ge", "Ge", "Ge", "Ge", "Ge", "Ge", "Ge", "Ge", "Ge", "Ge", "Ge", "Ge", "Ge", "Ge", "Ge", "Ge", "Ge", "Ge", "Ge", "Ge", "Ge", "Ge", "Ge", "Ge", "Ge", "Ge", "Ge", "Ge", "Ge", "Ge", "Ge", "Ge", "Ge", "Ge", "Ge", "Ge", "Ge", "Ge", "Ge", "Ge", "Ge", "Ge", "Ge", "Ge", "Ge", "Ge", "Ge", "Ge", "Ge", "Ge", "Ge", "Ge", "Ge", "Ge", "Ge", "Ge", "Ge", "Ge", "Ge", "Ge", "Ge", "Ge", "Ge"], "positions_A": [[0.131, 0.17, 1.019], [0.041, 1.491, 3.005], [1.972, 2.861, 3.04], [1.953, 4.144, 1.019], [0.01, 0.331, 5.094], [0.041, 1.491, 7.182], [1.972, 2.861, 7.147], [1.915, 4.123, 5.094], [0.025, 5.572, 1.019], [0.079, 6.957, 3.007], [1.855, 8.528, 2.886], [1.938, 9.978, 1.019], [0.159, 5.72, 5.094], [0.079, 6.957, 7.18], [1.854, 8.528, 7.302], [1.958, 9.944, 5.094], [3.832, 0.109, 1.019], [3.946, 1.49, 3.005], [6.008, 2.728, 2.901], [6.055, 4.151, 1.019], [3.984, 0.265, 5.094], [3.946, 1.49, 7.182], [6.008, 2.728, 7.286], [6.029, 4.165, 5.094], [4.0, 5.333, 1.019], [3.954, 6.992, 3.002], [6.169, 8.348, 3.055], [6.017, 9.952, 1.019], [3.798, 5.491, 5.094], [3.954, 6.992, 7.185], [6.169, 8.348, 7.132], [6.034, 9.959, 5.094], [0.131, 0.17, 9.169], [0.041, 1.491, 11.155], [1.972, 2.861, 11.19], [1.953, 4.144, 9.169], [0.01, 0.331, 13.244], [0.041, 1.491, 15.332], [1.972, 2.861, 15.297], [1.915, 4.123, 13.244], [0.025, 5.572, 9.169], [0.079, 6.957, 11.157], [1.855, 8.528, 11.036], [1.938, 9.978, 9.169], [0.159, 5.72, 13.244], [0.079, 6.957, 15.33], [1.854, 8.528, 15.452], [1.958, 9.944, 13.244], [3.832, 0.109, 9.169], [3.946, 1.49, 11.155], [6.008, 2.728, 11.051], [6.055, 4.151, 9.169], [3.984, 0.265, 13.244], [3.946, 1.49, 15.332], [6.008, 2.728, 15.436], [6.029, 4.165, 13.244], [4.0, 5.333, 9.169], [3.954, 6.992, 11.152], [6.169, 8.348, 11.205], [6.017, 9.952, 9.169], [3.798, 5.491, 13.244], [3.954, 6.992, 15.335], [6.169, 8.348, 15.282], [6.034, 9.959, 13.244], [7.99, 0.0, 17.299], [7.99, 1.412, 19.296], [1.998, 2.825, 19.296], [1.998, 4.238, 17.299], [7.99, 0.0, 21.294], [7.99, 1.412, 23.291], [1.998, 2.825, 23.291], [1.998, 4.238, 21.294], [7.99, 0.0, 25.289], [7.99, 1.412, 27.287], [1.998, 2.825, 27.287], [1.998, 4.238, 25.289], [7.99, 0.0, 29.284], [7.99, 1.412, 31.282], [1.998, 2.825, 31.282], [1.998, 4.238, 29.284], [7.99, 5.65, 17.299], [7.99, 7.062, 19.296], [1.998, 8.475, 19.296], [1.998, 9.888, 17.299], [7.99, 5.65, 21.294], [7.99, 7.062, 23.291], [1.998, 8.475, 23.291], [1.998, 9.888, 21.294], [7.99, 5.65, 25.289], [7.99, 7.062, 27.287], [1.998, 8.475, 27.287], [1.998, 9.888, 25.289], [7.99, 5.65, 29.284], [7.99, 7.062, 31.282], [1.998, 8.475, 31.282], [1.998, 9.888, 29.284], [3.995, 0.0, 17.299], [3.995, 1.412, 19.296], [5.993, 2.825, 19.296], [5.993, 4.238, 17.299], [3.995, 0.0, 21.294], [3.995, 1.412, 23.291], [5.993, 2.825, 23.291], [5.993, 4.238, 21.294], [3.995, 0.0, 25.289], [3.995, 1.412, 27.287], [5.993, 2.825, 27.287], [5.993, 4.238, 25.289], [3.995, 0.0, 29.284], [3.995, 1.412, 31.282], [5.993, 2.825, 31.282], [5.993, 4.238, 29.284], [3.995, 5.65, 17.299], [3.995, 7.062, 19.296], [5.993, 8.475, 19.296], [5.993, 9.888, 17.299], [3.995, 5.65, 21.294], [3.995, 7.062, 23.291], [5.993, 8.475, 23.291], [5.993, 9.888, 21.294], [3.995, 5.65, 25.289], [3.995, 7.062, 27.287], [5.993, 8.475, 27.287], [5.993, 9.888, 25.289], [3.995, 5.65, 29.284], [3.995, 7.062, 31.282], [5.993, 8.475, 31.282], [5.993, 9.888, 29.284]]}, "superlattice_after_relaxing": {"cell_A": [[7.99, 0.0, 0.0], [0.0, 11.3, 0.0], [0.0, 0.0, 32.281]], "symbols": ["Al", "P", "Al", "P", "Al", "P", "Al", "P", "Al", "P", "Al", "P", "Al", "P", "Al", "Sb", "Al", "P", "Al", "P", "Al", "P", "Al", "Sb", "Al", "Sb", "Al", "Sb", "Al", "Sb", "Al", "Sb", "Al", "P", "Al", "P", "Al", "P", "Al", "P", "Al", "P", "Al", "P", "Al", "P", "Al", "Sb", "Al", "P", "Al", "P", "Al", "P", "Al", "Sb", "Al", "Sb", "Al", "Sb", "Al", "Sb", "Al", "Sb", "Ge", "Ge", "Ge", "Ge", "Ge", "Ge", "Ge", "Ge", "Ge", "Ge", "Ge", "Ge", "Ge", "Ge", "Ge", "Ge", "Ge", "Ge", "Ge", "Ge", "Ge", "Ge", "Ge", "Ge", "Ge", "Ge", "Ge", "Ge", "Ge", "Ge", "Ge", "Ge", "Ge", "Ge", "Ge", "Ge", "Ge", "Ge", "Ge", "Ge", "Ge", "Ge", "Ge", "Ge", "Ge", "Ge", "Ge", "Ge", "Ge", "Ge", "Ge", "Ge", "Ge", "Ge", "Ge", "Ge", "Ge", "Ge", "Ge", "Ge", "Ge", "Ge", "Ge", "Ge"], "positions_A": [[0.147, 0.062, 1.074], [0.042, 1.431, 3.017], [1.983, 2.803, 3.032], [1.98, 4.143, 1.024], [0.009, 0.269, 5.098], [0.039, 1.412, 7.186], [1.974, 2.776, 7.143], [1.915, 4.04, 5.098], [0.008, 5.527, 1.077], [0.087, 6.861, 3.08], [1.854, 8.423, 2.874], [1.965, 9.857, 1.002], [0.162, 5.632, 5.135], [0.076, 6.889, 7.187], [1.855, 8.452, 7.265], [1.953, 9.877, 5.061], [3.828, 0.025, 1.15], [3.944, 1.429, 3.08], [5.996, 2.658, 2.858], [6.017, 4.132, 0.987], [3.982, 0.19, 5.129], [3.948, 1.412, 7.196], [6.007, 2.65, 7.261], [6.035, 4.082, 5.064], [3.998, 5.406, 0.87], [3.951, 6.898, 2.985], [6.173, 8.227, 3.058], [6.004, 9.863, 1.046], [3.8, 5.397, 5.08], [3.957, 6.918, 7.164], [6.169, 8.279, 7.111], [6.037, 9.891, 5.065], [0.129, 0.079, 9.159], [0.042, 1.419, 11.128], [1.973, 2.788, 11.147], [1.955, 4.08, 9.143], [0.003, 0.262, 13.219], [0.018, 1.423, 15.32], [1.989, 2.779, 15.251], [1.912, 4.035, 13.201], [0.021, 5.496, 9.155], [0.079, 6.876, 11.133], [1.853, 8.443, 10.994], [1.94, 9.893, 9.132], [0.149, 5.632, 13.204], [0.04, 6.938, 15.242], [1.839, 8.45, 15.372], [1.95, 9.877, 13.177], [3.833, 0.022, 9.157], [3.945, 1.418, 11.115], [6.007, 2.646, 10.999], [6.051, 4.083, 9.132], [3.989, 0.172, 13.176], [3.972, 1.405, 15.242], [5.992, 2.674, 15.397], [6.037, 4.07, 13.188], [4.0, 5.271, 9.165], [3.95, 6.905, 11.182], [6.169, 8.26, 11.21], [6.014, 9.861, 9.167], [3.809, 5.384, 13.277], [3.984, 6.986, 15.321], [6.176, 8.396, 15.369], [6.039, 9.885, 13.238], [7.997, 0.09, 17.311], [7.988, 1.505, 19.313], [1.99, 2.902, 19.301], [1.995, 4.229, 17.257], [7.993, 0.069, 21.297], [7.993, 1.502, 23.288], [1.996, 2.92, 23.299], [2.004, 4.327, 21.294], [7.99, 0.095, 25.293], [7.985, 1.484, 27.308], [1.994, 2.892, 27.319], [1.995, 4.313, 25.316], [7.989, 0.081, 29.317], [8.013, 1.457, 31.337], [1.987, 2.889, 31.27], [2.0, 4.34, 29.293], [8.001, 5.668, 17.28], [7.988, 7.171, 19.246], [2.002, 8.584, 19.312], [1.968, 9.952, 17.285], [7.992, 5.742, 21.26], [7.993, 7.143, 23.283], [1.999, 8.562, 23.327], [2.003, 9.965, 21.325], [7.991, 5.735, 25.297], [7.985, 7.152, 27.301], [1.997, 8.563, 27.32], [1.994, 9.98, 25.321], [7.998, 5.745, 29.309], [8.0, 7.05, 31.383], [1.993, 8.51, 31.302], [2.001, 9.974, 29.329], [3.989, 0.039, 17.223], [4.003, 1.498, 19.237], [6.007, 2.916, 19.348], [6.008, 4.227, 17.305], [3.996, 0.087, 21.264], [3.994, 1.504, 23.278], [5.996, 2.916, 23.322], [5.989, 4.333, 21.331], [3.995, 0.092, 25.292], [3.998, 1.486, 27.315], [5.993, 2.908, 27.334], [5.994, 4.317, 25.328], [3.993, 0.099, 29.344], [3.968, 1.453, 31.401], [6.0, 2.843, 31.283], [5.984, 4.337, 29.326], [3.999, 5.582, 17.489], [4.003, 7.166, 19.335], [5.993, 8.6, 19.302], [6.025, 9.942, 17.257], [3.995, 5.752, 21.324], [3.993, 7.146, 23.319], [5.992, 8.555, 23.306], [5.991, 9.968, 21.317], [3.993, 5.726, 25.299], [3.997, 7.157, 27.267], [5.99, 8.574, 27.275], [5.995, 9.982, 25.285], [3.981, 5.757, 29.249], [3.977, 7.041, 31.306], [5.988, 8.419, 31.163], [5.986, 9.967, 29.28]]}, "run_times": ["r²SCAN+rVV10 relaxation of a strained layer in VASP, 2 runs (4 to 32 atoms): 65 to 1,287 s each on 16 vCPUs (AMD EPYC, Intel Xeon).", "r²SCAN and HSE06 levels of a strained layer in VASP, 2 runs (4 to 32 atoms): 246 to 623 s each on 16 vCPUs (AMD EPYC, Intel Xeon).", "r²SCAN levels of a strained layer, without and with spin–orbit coupling, in VASP, 2 runs (4 to 32 atoms): 62 to 279 s each on 16 vCPUs (AMD EPYC, Intel Xeon).", "r²SCAN relaxation of the superlattice in VASP (128 atoms): 1,202 s on 60 vCPUs (AMD EPYC)."]}